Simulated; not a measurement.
{"title": "A matched pair for the selective deposition of Mo: Mo(NMe₂)₄, with SiMe₃(NMe₂) as the inhibitor, on W(110) and on Si₃N₄", "precursor": "Mo(NMe₂)₄ [tetrakis(dimethylamido)molybdenum]", "inhibitor": "SiMe₃(NMe₂) [(dimethylamino)trimethylsilane]", "co-reactant": "H₂ [hydrogen]", "series": ["Selective deposition: each precursor, after SiMe₃(NMe₂) [(dimethylamino)trimethylsilane], on two surfaces. The first is bare W(110), and the second is amorphous Si₃N₄ with 4.3 NH₂ and 4.3 NH per nm²", "Selective deposition: Mo(NMe₂)₄ [tetrakis(dimethylamido)molybdenum], after each inhibitor, on two surfaces. The first is bare W(110), and the second is amorphous Si₃N₄ with 4.3 NH₂ and 4.3 NH per nm²"], "method": "Plane-wave PAW DFT, on periodic slabs. Learned potentials quenched any glass and proposed the poses and paths, and r²SCAN+rVV10 refined the lowest, so it gives the structures, bond lengths and charges. The other functionals' energies are single points on those structures, with hybrids only where the slab has a gap. A lower pose or path may exist, and only a few sorts of first reaction were searched. On a layer those were up to three sorts at what is left of the surface, and one attack on the inhibitor.", "known_errors": "Such calculations failed our test of whether they predict a measured selectivity. A kinetic rule, which we fixed beforehand, turned their energies into a call of growth on one surface, on the other, or with no selectivity. It was right for 22 of 50 published cases (44%), where always saying “no selectivity” is right for 25. Of the 25 selective cases it got 6 and had 3 backwards, and it called 9 of the other 25 selective. Where all the functionals agreed it was right for 19 of 38. On 24 further cases it got 11, as does that same guess. This tests the slabs, the energies and that rule together, and says nothing of any one energy's accuracy. The simpler comparisons of rates that are given here weren't tested themselves, and neither they nor the methods' agreement should be read as a forecast of whether or where a film grows. Each surface is one small, ideal patch, which is taken to stay as it is. A rate is that of the most reactive site that was found, however scarce, so a face with few such sites can seem as reactive as one with many. Steps, grain boundaries, dirt, later reactions, the precursor's decomposition in the gas and the growth of nuclei are left out, so a ratio of first steps' rates isn't a film's selectivity. This method's transition states missed our check against measurements: r²SCAN+rVV10 put 18 of 19, mostly of small molecules on silicon and metals, lower against the gas than experiments do, and was off by 0.38 eV on average (76% of their mean size, or 3.7 decades in a rate at 250 °C), and rev-vdW-DF2 by 0.30 eV (59%). A second check judged r²SCAN+rVV10's mean errors by pass marks that we fixed beforehand. Its measurements are mostly of small molecules, and its desorptions mostly of weakly bound ones, near 200 K. The 55 free-energy barriers to desorption from metals were 22% off, mostly too high, which passes, but is no better than guessing one value for all (rev-vdW-DF2 was 30% off, mostly too low, and misses). Without Au and Ag r²SCAN+rVV10's error is 32%, which would miss. The 31 on bare oxides and graphite were 18% off, which passes (rev-vdW-DF2 was 29% off, and misses). The 20 prefactors of desorption were 1.5 decades off, mostly too high, which only just passes, but is no better than guessing one value for all. The 16 free-energy barriers to a first reaction on metals were 26% off, mostly too low, which misses (rev-vdW-DF2 was 26% off, mostly too low, and misses). The 14 free-energy barriers to a layer's decomposition on metals were 51% off, mostly too high, which misses, and is no better than guessing one value for all (rev-vdW-DF2 was 50% off, and misses). The worst was four times too high, in a perfect layer that left its fragments no free site, and 3 more layers gave no value. The 10 chances that a precursor reacts at a collision were 4.2 decades off, too high in 8, which misses, and is no better than guessing one value for all (rev-vdW-DF2 was 4.0 decades off, too high in 8, and misses). About half of those references are our estimates from the dose that saturates a face, whereas the calculation is for its best site. The 12 chances that H₂ or CH₄ reacts at a collision with a metal were 1.6 decades off, too high in 12, which passes (rev-vdW-DF2 was 1.0 decades off, too high in 10, and passes). The 43 full layers' densities were 27% off, which misses. On metals the outcome was right for 42 of 43 molecules that react on heating, and 18 of 27 that leave whole, which misses. Another 5 of its slowest cases hadn't ended. No rate was checked for a precursor of Mo, Ru or Hf, on a native oxide, or for any precursor on a layer. The Si₃N₄ slab isn't in its lowest form. The values here count from the slab as it was prepared, unless they say otherwise.", "definitions": "Energies are electronic ones, in eV, with no zero-point term. A binding energy, a top and a reaction energy count from the surface and the molecule apart, and are negative where they lie lower. A reaction's top is its highest saddle, or what stands in for one, and its products may lie higher still. Its barrier is that top above the whole molecule's bound state, as it's given. No barrier was searched between that state and the gas or a path's start, so the desorption barrier is taken as the binding's size. A reaction's values are those of the site where its path was followed, and its product may lie lower at another. A table of the fastest reaction's rates takes each method's own fastest at each temperature. But on a layer each reaction's way in from the gas was followed too, and gives the top where it's the harder step. A layer's loss counts from the intact layer, with any co-reactant apart. It's that of one of the better-held molecules, so a weaker one may go sooner, and the last ones later. A method that has no value for it is given r²SCAN+rVV10's in the fates. Those and the uptakes are a freshly dosed layer's, before any co-reactant. A star marks what is bound to the surface, and ·H a molecule or ligand that has taken up a hydrogen.", "rates": {"about": "Rates are by transition-state theory, from each named method's energies on r²SCAN+rVV10's structures, with a value for each temperature. The spread is the range of the methods' logarithms. rev-vdW-DF2 and optB88-vdW are close kin, so their agreement shows little. Gases are ideal, with their translation, rigid rotation, symmetry number and spin. Calculated vibrations are r²SCAN+rVV10's harmonic ones, of the whole molecule and of the surface's light atoms that it engages. A small imaginary one counts as real, and any under 50 cm⁻¹ is raised to that. Estimated vibrations come from a rule of ours, which turns a gas's rigid motions into soft vibrations and is fitted to calculated ones, so their prefactors are only typical ones. On 919 calculated states, most of them outside that fit, it misses the free energy's thermal part by 12% on average (about 13-fold in a rate at 280 °C), and by far more with bulky ligands, so it's shifted to match a like calculated state where there is one. For a bulky precursor that is bonded or reacting on an insulator's layer, that shift instead comes from fits of ours to how tightly its structure is held, made on about 4,000 calculated states. With each face left out in turn, they miss those states' thermal part by 5% on average (about threefold in a rate at 250 °C). They're less sure in the most crowded states, and at a top that is no saddle. On a conductor's layer the same fits are used, and are less sure, since they were made on insulators. They're corrected there by half of their mean miss on the clean face, for that precursor or else for others. Every site is taken to cover 0.2 nm², to match the calculated one, to ignore its neighbours and to trap each molecule that strikes it while it's empty. Desorption follows from that by detailed balance. “At once” marks a constant over kT/h, about 10¹³ s⁻¹, where this theory fails and no spread is given. A reaction's rate is how fast an unreacted site is converted for good, if that were its only reaction. A product can fall back until its by-product leaves, or until a further step uses it up, which is assumed to take a second. Only the time that a site spends unreacted is counted, so a rate can exceed that step's. A layer's group that leaves as a molecule counts as lost only once it's in the gas. An H atom that splits off an arriving molecule on a metal is assumed not to return. The rate includes the wait for a molecule, so it can't exceed the collisions, and methods that all reach that limit may still differ on the barrier. Tunnelling, other conformers and a weakly bound molecule's free gliding are left out, so the spread isn't the whole error. These are single steps on an ideal face, and not rates of growth.", "celsius": [150, 250, 350], "pressures_Pa": {"precursor": 10, "inhibitor": 100, "co-reactant": 100}}, "surfaces": {"W(110)": {"is": "bare W(110)", "work_function_eV": {"r²SCAN+rVV10": 4.99}}, "Si₃N₄": {"is": "amorphous Si₃N₄ with 4.3 NH₂ and 4.3 NH per nm²", "note": "This is one patch of 1.2 nm² of one glass, whose sites differ from each other and from other patches'. Its top has tetrahedra that share an edge, which may be unusually reactive.", "its_form_here": "These are the values of another form of the surface, 0.02 eV below the prepared one in r²SCAN+rVV10, to which it relaxed once a molecule was taken off.", "slab's_band_edges_from_the_vacuum_eV": {"r²SCAN+rVV10": {"highest_filled": -4.76, "lowest_empty": -0.85}, "HSE06-D3(BJ)": {"highest_filled": -5.39, "lowest_empty": -0.79}}}}, "precursor_on_the_clean_surfaces": {"W(110)": {"cell": "1.13 nm², 64 atoms before the gas, 3×3 k-points and 510 eV", "doubts": ["Some of these results are doubtful; see the notes after them."], "whole_molecule": {"held_by": "4 bonds between its Mo and the face's W and 3 bonds between its N and the face's W", "shortest_distances_Å": {"its Mo to the face's W": 2.62, "its N to the face's W": 2.16}, "its_most_stretched_bond": "Mo–N, by 22%", "bader_charge_of_the_bound_molecule_e": -1.05, "binding_energy_eV": {"r²SCAN+rVV10": -4.86, "rev-vdW-DF2": -4.29, "optB88-vdW": -4.21, "spread": "0.65 eV (13%)"}, "vibrations": "calculated", "desorption": {"log10_prefactor_per_second_at_250_C": 23.0, "log10_rate_constant_per_second": {"r²SCAN+rVV10": [-34.2, -23.3, -15.9], "rev-vdW-DF2": [-27.4, -17.8, -11.2], "optB88-vdW": [-26.4, -16.9, -10.6], "spread": [7.8, 6.4, 5.3]}}}, "fastest_reaction_by_r²SCAN+rVV10_at_250_C": {"equation": "Mo(NMe₂)₄ → C₈H₂₃MoN₄* + H*, by C–H scission", "sort": "scission of one of its C–H bonds", "lengths_at_its_top_Å": {"C–H, parting": 1.44}, "bader_charge_of_the_gas's_atoms_at_its_end_e": -1.88, "barrier_eV": {"r²SCAN+rVV10": 0.47, "rev-vdW-DF2": 0.47, "optB88-vdW": 0.56, "spread": "0.09 eV (19%)"}, "top_eV": {"r²SCAN+rVV10": -4.39, "rev-vdW-DF2": -3.82, "optB88-vdW": -3.64, "spread": "0.75 eV (17%)"}, "reaction_energy_eV": {"r²SCAN+rVV10": -6.15, "rev-vdW-DF2": -5.38, "optB88-vdW": -5.16, "spread": "0.99 eV (16%)"}, "vibrations": "calculated and estimated", "log10_prefactor_per_second_at_250_C": 13.0}, "log10_rate_of_the_fastest_reaction_per_site_per_second": {"r²SCAN+rVV10": [4.2, 4.1, 4.1], "rev-vdW-DF2": [4.2, 4.1, 4.1], "optB88-vdW": [4.2, 4.1, 4.1], "spread": [0.0, 0.0, 0.0]}, "other_reactions": [{"equation": "Mo(NMe₂)₄ → Mo(NMe₂)₃* + NMe₂*", "doubts": ["Some of these results are doubtful; see the notes after them."], "r²SCAN+rVV10": {"top_eV": -4.81, "reaction_energy_eV": -5.64}, "notes_on_the_results": {"doubts": ["One of its bonds parts where no saddle was located, so its saddle is that of another stage."]}}], "notes_on_the_results": {"doubts": ["The bound molecule has a bond far longer than in the gas (Mo–N, by 22%), so it's only loosely called whole.", "The search for poses also met a reacted state (Mo(NMe₂)₄ → MoC₈H₂₂N₄* + H* + H*) at about -6.9 eV in r²SCAN+rVV10, below the bound molecule and every product on the surface that is given. No path to it is given, so the molecule may be held more firmly than these values and rates suggest."]}}, "Si₃N₄": {"cell": "1.16 nm², 105 atoms before the gas, 1×1 k-points and 510 eV", "doubts": ["Some of these results are doubtful; see the notes after them."], "whole_molecule": {"held_by": "no bond or hydrogen bond, going by distances", "shortest_distances_Å": {"its H to the face's H": 2.0}, "bader_charge_of_the_bound_molecule_e": -0.01, "binding_energy_eV": {"r²SCAN+rVV10": -0.83, "rev-vdW-DF2": -0.71, "optB88-vdW": -1.03, "HSE06-D3(BJ)": -0.99, "ωB97M-V": -0.95, "spread": "0.32 eV (39%)"}, "vibrations": "calculated", "desorption": {"log10_prefactor_per_second_at_250_C": 18.6, "log10_rate_constant_per_second": {"r²SCAN+rVV10": [9.9, 11.6, 12.7], "rev-vdW-DF2": [11.4, 12.8, "at once"], "optB88-vdW": [7.5, 9.7, 11.1], "HSE06-D3(BJ)": [8.0, 10.1, 11.4], "ωB97M-V": [8.5, 10.4, 11.7], "spread": [3.9, 3.1, null]}}}, "fastest_reaction_by_r²SCAN+rVV10_at_250_C": {"equation": "N–H* + Mo(NMe₂)₄ → N–Mo(NMe₂)₃* + HNMe₂", "doubts": ["Some of these results are doubtful; see the notes after them."], "sort": "exchange of its NMe₂ with the face's N–H", "lengths_at_its_top_Å": {"N–H, parting": 1.35, "H–N, forming": 1.24, "Mo–N, forming": 2.47}, "barrier_eV": {"r²SCAN+rVV10": 0.71, "rev-vdW-DF2": 0.74, "optB88-vdW": 0.75, "HSE06-D3(BJ)": 0.79, "ωB97M-V": 0.79, "spread": "0.08 eV (11%)"}, "top_eV": {"r²SCAN+rVV10": -0.12, "rev-vdW-DF2": 0.03, "optB88-vdW": -0.28, "HSE06-D3(BJ)": -0.2, "ωB97M-V": -0.16, "spread": "0.31 eV (258%)"}, "reaction_energy_with_the_by_product_in_the_gas_eV": {"r²SCAN+rVV10": -0.39, "rev-vdW-DF2": -0.31, "optB88-vdW": -0.54, "HSE06-D3(BJ)": -0.61, "ωB97M-V": -0.53, "spread": "0.30 eV (77%)"}, "desorption_barrier_of_the_by_product_eV": {"r²SCAN+rVV10": 0.31, "rev-vdW-DF2": -0.13, "optB88-vdW": 0.04, "HSE06-D3(BJ)": 0.13, "ωB97M-V": 0.17, "spread": "0.44 eV (142%)"}, "vibrations": "calculated", "log10_prefactor_per_second_at_250_C": 11.9, "notes_on_the_results": {"doubts": ["The total spin changes on its way, and that crossing wasn't calculated."]}}, "log10_rate_of_the_fastest_reaction_per_site_per_second": {"r²SCAN+rVV10": [-1.3, -1.6, -1.8], "rev-vdW-DF2": [-3.1, -3.0, -3.0], "optB88-vdW": [0.6, -0.1, -0.5], "HSE06-D3(BJ)": [-0.4, -0.9, -1.1], "ωB97M-V": [-0.8, -1.2, -1.4], "spread": [3.7, 2.9, 2.5]}, "other_reactions": [{"equation": "Mo(NMe₂)₄ → MoC₈H₂₄N₄*, with new covalent bonds, with further changes of bonds", "r²SCAN+rVV10": {"top_eV": 0.61, "reaction_energy_eV": -1.34}, "notes_on_the_results": {"doubts": ["Bonds other than its own changed too, and the energies include that."]}}], "notes_on_the_results": {"doubts": ["D3's coefficients for Mo switch near these structures, by a step of about 0.11 eV for each such atom, so HSE06-D3(BJ)'s values are less sure."]}}}, "inhibitor_on_the_clean_surfaces": {"W(110)": {"cell": "1.13 nm², 64 atoms before the gas, 3×3 k-points and 510 eV", "whole_molecule": {"held_by": "1 bond between its N and the face's W", "shortest_distances_Å": {"its N to the face's W": 2.41}, "its_most_stretched_bond": "Si–N, by 6%", "bader_charge_of_the_bound_molecule_e": -0.08, "binding_energy_eV": {"r²SCAN+rVV10": -1.38, "rev-vdW-DF2": -1.11, "optB88-vdW": -1.14, "spread": "0.27 eV (20%)"}, "vibrations": "calculated", "desorption": {"log10_prefactor_per_second_at_250_C": 19.1, "log10_rate_constant_per_second": {"r²SCAN+rVV10": [3.1, 6.2, 8.3], "rev-vdW-DF2": [6.4, 8.8, 10.5], "optB88-vdW": [6.1, 8.6, 10.2], "spread": [3.3, 2.6, 2.2]}}}, "fastest_reaction_by_r²SCAN+rVV10_at_250_C": {"equation": "SiMe₃(NMe₂) → C₅H₁₄NSi* + H*, by C–H scission", "doubts": ["Some of these results are doubtful; see the notes after them."], "sort": "scission of one of its C–H bonds", "lengths_at_its_top_Å": {"C–H, parting": 1.39}, "bader_charge_of_the_gas's_atoms_at_its_end_e": -1.13, "barrier_eV": {"r²SCAN+rVV10": 0.32, "rev-vdW-DF2": 0.34, "optB88-vdW": 0.43, "spread": "0.11 eV (34%)"}, "top_eV": {"r²SCAN+rVV10": -1.06, "rev-vdW-DF2": -0.76, "optB88-vdW": -0.7, "spread": "0.36 eV (34%)"}, "reaction_energy_eV": {"r²SCAN+rVV10": -2.61, "rev-vdW-DF2": -2.16, "optB88-vdW": -2.03, "spread": "0.58 eV (22%)"}, "vibrations": "calculated", "log10_prefactor_per_second_at_250_C": 12.1, "notes_on_the_results": {"doubts": ["Its reaction energy is that of a lower form of the product, to which no way was calculated."]}}, "log10_rate_of_the_fastest_reaction_per_site_per_second": {"r²SCAN+rVV10": [5.4, 5.3, 5.3], "rev-vdW-DF2": [5.4, 5.3, 4.8], "optB88-vdW": [5.4, 5.2, 4.4], "spread": [0.0, 0.1, 0.9]}, "other_reactions": [{"equation": "SiMe₃(NMe₂) → SiMe₃* + NMe₂*", "doubts": ["Some of these results are doubtful; see the notes after them."], "r²SCAN+rVV10": {"reaction_energy_eV": -2.57}, "notes_on_the_results": {"doubts": ["No path was found.", "On its path the molecule comes near its periodic image, so the values include that contact."]}}]}, "Si₃N₄": {"cell": "1.16 nm², 105 atoms before the gas, 1×1 k-points and 510 eV", "whole_molecule": {"held_by": "1 hydrogen bond between its N and the face's H", "shortest_distances_Å": {"its N to the face's H": 2.12}, "bader_charge_of_the_bound_molecule_e": 0.01, "binding_energy_eV": {"r²SCAN+rVV10": -0.71, "rev-vdW-DF2": -0.63, "optB88-vdW": -0.85, "HSE06-D3(BJ)": -0.76, "ωB97M-V": -0.79, "spread": "0.22 eV (31%)"}, "vibrations": "calculated", "desorption": {"log10_prefactor_per_second_at_250_C": 17.7, "log10_rate_constant_per_second": {"r²SCAN+rVV10": [10.6, 12.0, 12.9], "rev-vdW-DF2": [11.5, 12.8, "at once"], "optB88-vdW": [9.0, 10.7, 11.8], "HSE06-D3(BJ)": [10.0, 11.5, 12.5], "ωB97M-V": [9.7, 11.3, 12.3], "spread": [2.5, 2.1, null]}}}, "fastest_reaction_by_r²SCAN+rVV10_at_250_C": {"equation": "N–H* + SiMe₃(NMe₂) → N–SiMe₃* + HNMe₂", "sort": "exchange of its NMe₂ with the face's N–H", "lengths_at_its_top_Å": {"N–H, parting": 1.58, "H–N, forming": 1.1, "Si–N, forming": 2.41}, "barrier_eV": {"r²SCAN+rVV10": 1.38, "rev-vdW-DF2": 1.32, "optB88-vdW": 1.37, "HSE06-D3(BJ)": 1.37, "ωB97M-V": 1.45, "spread": "0.13 eV (9%)"}, "top_eV": {"r²SCAN+rVV10": 0.67, "rev-vdW-DF2": 0.69, "optB88-vdW": 0.52, "HSE06-D3(BJ)": 0.61, "ωB97M-V": 0.66, "spread": "0.17 eV (25%)"}, "reaction_energy_with_the_by_product_in_the_gas_eV": {"r²SCAN+rVV10": -0.42, "rev-vdW-DF2": -0.34, "optB88-vdW": -0.43, "HSE06-D3(BJ)": -0.54, "ωB97M-V": -0.44, "spread": "0.20 eV (48%)"}, "desorption_barrier_of_the_by_product_eV": {"r²SCAN+rVV10": 0.5, "rev-vdW-DF2": 0.45, "optB88-vdW": 0.59, "HSE06-D3(BJ)": 0.53, "ωB97M-V": 0.55, "spread": "0.14 eV (28%)"}, "vibrations": "calculated", "log10_prefactor_per_second_at_250_C": 11.4}, "log10_rate_of_the_fastest_reaction_per_site_per_second": {"r²SCAN+rVV10": [-9.9, -8.2, -7.1], "rev-vdW-DF2": [-10.1, -8.4, -7.2], "optB88-vdW": [-8.0, -6.8, -5.9], "HSE06-D3(BJ)": [-9.2, -7.7, -6.6], "ωB97M-V": [-9.8, -8.1, -7.0], "spread": [2.1, 1.6, 1.3]}}}, "inhibitor_layers": {"W(110)": {"form": "a layer of SiC₅H₁₄N from SiMe₃(NMe₂), held by C–W and N–W bonds (SiMe₃(NMe₂) → SiC₅H₁₄N* + ½ H₂)", "molecules_in_the_cell": 3, "molecules_per_nm2": 2.0, "height_Å": 5.4, "bonds_to_the_face": {"Si–W": {"for_each_molecule": 0.3, "mean_Å": 3.18}, "C–W": {"for_each_molecule": 2.3, "mean_Å": 2.36}, "N–W": {"for_each_molecule": 1.0, "mean_Å": 2.4}}, "share_of_the_face_hidden_from_above": 0.84, "widest_opening_from_above_Å": 1.4, "widest_opening_with_one_missing_Å": 7.0, "energy_of_adding_the_first_eV": {"r²SCAN+rVV10": -1.63, "rev-vdW-DF2": -1.39, "optB88-vdW": -1.34, "spread": "0.29 eV (18%)"}, "loss_by_heat": {"equation": "C₅H₁₄NSi* → CH₂* + C₄H₁₂NSi*", "doubts": ["Only the scission of one of each molecule's Si–C bonds was searched. Its other bonds may part far sooner.", "Some of these results are doubtful; see the notes after them."], "top_eV": {"r²SCAN+rVV10": 0.15, "rev-vdW-DF2": 0.16, "optB88-vdW": 0.23, "spread": "0.08 eV (53%)"}, "reaction_energy_eV": {"r²SCAN+rVV10": -0.3, "rev-vdW-DF2": -0.24, "optB88-vdW": -0.12, "spread": "0.18 eV (60%)"}, "vibrations": "calculated and estimated", "log10_rate_of_crossing_its_top_per_molecule_per_second": {"r²SCAN+rVV10": [10.7, 11.0, 11.3], "rev-vdW-DF2": [10.5, 10.9, 11.1], "optB88-vdW": [9.7, 10.2, 10.6], "spread": [1.0, 0.8, 0.7]}, "notes_on_the_results": {"doubts": ["By r²SCAN+rVV10 at 250 °C its product mostly falls back, so its rate of crossing is an upper limit on its decomposing by this path.", "In C₅H₁₄NSi* → CH₂* + C₄H₁₂NSi* nothing was followed to the gas. Its products lie where the path ended, which may be far above their lowest places. So the molecule may decompose nearly as fast as it crosses that top."]}}, "loss_by_H₂": {"equation": "C₅H₁₄NSi* + H₂ → SiMe₃(NMe₂) + H*", "doubts": ["Some of these results are doubtful; see the notes after them."], "top_eV": {"r²SCAN+rVV10": 0.24, "rev-vdW-DF2": 0.26, "optB88-vdW": 0.22, "spread": "0.04 eV (17%)"}, "reaction_energy_with_the_by_product_in_the_gas_eV": {"r²SCAN+rVV10": 0.5, "rev-vdW-DF2": 0.46, "optB88-vdW": 0.57, "spread": "0.11 eV (22%)"}, "vibrations": "calculated", "log10_rate_per_molecule_per_second": {"r²SCAN+rVV10": [-5.7, -1.5, 0.9], "rev-vdW-DF2": [-3.8, -0.5, 1.5], "optB88-vdW": [-4.0, -0.6, 1.6], "spread": [1.9, 1.0, 0.7]}, "notes_on_the_results": {"doubts": ["Its path passes through a minimum at -1.58 eV in r²SCAN+rVV10, and its rate includes the wait there, with another state's vibrations standing in for that minimum's.", "Its saddle is very loose, or another motion's.", "The layer is crowded, in that its weakest molecule gains 0.3 eV less than a lone one in r²SCAN+rVV10. Any one molecule's loss can relieve that, so a fast loss may only thin the layer."]}}}, "Si₃N₄": {"no_layer": "No layer was built, since by r²SCAN+rVV10 the whole molecule leaves within a second even at 100 °C, and no reaction that was found would leave a lasting product within an hour at 1 kPa and up to 400 °C."}}, "precursor_on_a_full_layer": {"W(110)": {"note": "These take the layer as given, though r²SCAN+rVV10 doesn't show it to stay at 150 or 250 or 350 °C.", "cell": "1.48 nm², with 147 atoms in the slab and its layer, 2×2 k-points and a cutoff of 510 eV", "whole_molecule": {"held_by": "no bond or hydrogen bond, going by distances", "shortest_distances_Å": {"its H to an inhibitor's H": 2.2}, "height_of_its_Mo_above_the_undisturbed_layer's_highest_heavy_atom_Å": 2.8, "bader_charge_of_the_bound_molecule_e": 0.06, "binding_energy_eV": {"r²SCAN+rVV10": -0.59, "rev-vdW-DF2": -0.53, "optB88-vdW": -0.81, "spread": "0.28 eV (47%)"}, "vibrations": "estimated", "desorption": {"log10_rate_constant_per_second": {"r²SCAN+rVV10": [12.9, "at once", "at once"], "rev-vdW-DF2": ["at once", "at once", "at once"], "optB88-vdW": [10.4, 12.0, 13.0]}}}, "fastest_reaction_by_r²SCAN+rVV10_at_250_C": {"equation": "Mo(NMe₂)₄ → C₈H₂₃MoN₄* + H*, by C–H scission", "doubts": ["Some of these results are doubtful; see the notes after them."], "sort": "scission of one of its C–H bonds", "lengths_at_its_top_Å": {"C–H, parting": 1.61}, "barrier_eV": {"r²SCAN+rVV10": 1.4, "rev-vdW-DF2": 1.56, "optB88-vdW": 1.61, "spread": "0.21 eV (15%)"}, "top_eV": {"r²SCAN+rVV10": 0.81, "rev-vdW-DF2": 1.03, "optB88-vdW": 0.81, "spread": "0.22 eV (27%)"}, "reaction_energy_eV": {"r²SCAN+rVV10": -0.85, "rev-vdW-DF2": -0.59, "optB88-vdW": -0.83, "spread": "0.26 eV (31%)"}, "vibrations": "estimated", "log10_prefactor_per_second_at_250_C": 11.5, "notes_on_the_results": {"doubts": ["Its saddle wasn't followed down to the reactants and the products.", "Its product has a MoC₈H₂₃N₄ with no bond to the face or the layer. Whether that would stay wasn't calculated."]}}, "log10_rate_of_the_fastest_reaction_per_site_per_second": {"r²SCAN+rVV10": [-11.9, -10.3, -9.1], "rev-vdW-DF2": [-14.6, -12.4, -10.9], "optB88-vdW": [-11.9, -10.3, -9.1], "spread": [2.7, 2.1, 1.8]}, "other_reactions": [{"equation": "Mo(NMe₂)₄ → Mo(NMe₂)₃* + NMe₂*", "doubts": ["Some of these results are doubtful; see the notes after them."], "r²SCAN+rVV10": {"top_eV": 1.75, "reaction_energy_eV": 0.5}, "notes_on_the_results": {"doubts": ["Its product has a MoC₆H₁₈N₃ with no bond to the face or the layer. Whether that would stay wasn't calculated.", "The search moved inhibitors by up to 2.6 Å across the face, and the energies include that. No barrier to those moves was calculated, so the layer may block more than this shows."]}}, {"equation": "[C₅H₁₄NSi]* + Mo(NMe₂)₄ → NMe₂* + [C₅H₁₄NSi]Mo(NMe₂)₃*, where the inhibitor's group is in square brackets", "r²SCAN+rVV10": {"top_eV": 2.03, "reaction_energy_eV": 0.39}}]}}, "precursor_on_a_layer_with_one_molecule_missing": {"W(110)": {"note": "These take the layer as given, though r²SCAN+rVV10 doesn't show it to stay at 150 or 250 or 350 °C.", "cell": "1.48 nm², with 126 atoms in the slab and its layer, 2×2 k-points and a cutoff of 510 eV", "not_searched": ["No further reaction was searched, since in the learned potential the precursor reacts freely with the face itself."], "whole_molecule": {"held_by": "bonding of its Mo to the face's W and bonding of its N to the face's W", "shortest_distances_Å": {"its N to the face's W": 2.16, "its Mo to the face's W": 2.69}, "height_of_its_Mo_above_the_undisturbed_layer's_highest_heavy_atom_Å": -2.6, "bader_charge_of_the_bound_molecule_e": -0.84, "binding_energy_eV": {"r²SCAN+rVV10": -3.04, "rev-vdW-DF2": -2.59, "optB88-vdW": -2.7, "spread": "0.45 eV (15%)"}, "vibrations": "estimated", "desorption": {"log10_prefactor_per_second_at_250_C": 24.5, "log10_rate_constant_per_second": {"r²SCAN+rVV10": [-11.0, -4.2, 0.4], "rev-vdW-DF2": [-5.7, 0.1, 4.0], "optB88-vdW": [-7.0, -0.9, 3.1], "spread": [5.3, 4.3, 3.6]}}}, "fastest_reaction_by_r²SCAN+rVV10_at_250_C": {"equation": "Mo(NMe₂)₄ → Mo(NMe₂)₃* + NMe₂*", "doubts": ["Some of these results are doubtful; see the notes after them."], "sort": "scission of its Mo–NMe₂ bond", "lengths_at_its_top_Å": {"Mo–N, parting": 3.19}, "barrier_eV": {"r²SCAN+rVV10": 0.53, "rev-vdW-DF2": 0.64, "optB88-vdW": 0.74, "spread": "0.21 eV (40%)"}, "top_eV": {"r²SCAN+rVV10": -2.51, "rev-vdW-DF2": -1.95, "optB88-vdW": -1.96, "spread": "0.56 eV (22%)"}, "reaction_energy_eV": {"r²SCAN+rVV10": -2.86, "rev-vdW-DF2": -2.29, "optB88-vdW": -2.28, "spread": "0.58 eV (20%)"}, "vibrations": "estimated", "log10_prefactor_per_second_at_250_C": 13.4, "notes_on_the_results": {"doubts": ["By r²SCAN+rVV10 at 250 °C its product mostly falls back, so its rate rests on the assumed further step, and would be higher if that is quicker, as when its parts move apart on the metal or one of them desorbs."]}}, "log10_rate_of_the_fastest_reaction_per_site_per_second": {"r²SCAN+rVV10": [-1.4, -1.1, -0.8], "rev-vdW-DF2": [-3.0, -2.3, -2.1], "optB88-vdW": [-4.3, -3.4, -2.8], "spread": [2.9, 2.3, 2.0]}}}, "comparison": {"about": "These are calculated steps on ideal slabs, and no forecast of whether or where a film grows, even where the methods agree. A rule that we built on such steps called 22 of 50 published cases of selective deposition rightly (44%), where always saying “no selectivity” gets 25. What follows comes from the same states as the rates above. The precursor's uptake is how often an empty site gains it for at least a second. Where the bound molecule stays that long, every collision is assumed to count, less any that a calculated saddle before that state turns back. Otherwise it's the collisions times the chance of its likeliest reaction that leaves its central atom there. It has a range where a product can fall back or carry that atom off, or where the whole molecule, if it ignored its neighbours, would fill most sites but leaves within a second, as the further step that uses that state up takes a second or no time. Where r²SCAN+rVV10 has a by-product leave within that second, its calculated exit is the further step, and gives no range. By our own criterion the inhibitor stays where a lone molecule takes the layer's form within 100 s at 100 Pa, and then can't return to the gas within a second. A form that loses an H to a metal, or an acidic one to a bare metallic nitride's N or a metal's adsorbed O (whose hop to the metal is assumed), stays instead unless it's over 0.2 eV uphill in free energy, with that H adsorbed or gone as H₂ at 0.1 Pa, and always where we lack the H's energy. The layer is then taken to be complete, unless heat removes one of its molecules, or takes one over the top of a scission on a metal (other than a β hydrogen's), within a second, which may only thin it, and the precursor then has no rate. Nor has it where a form that wouldn't last crosses such a top, or loses one of two fragments other than H, sooner than it returns to the gas. Otherwise, where no form stays the surface is taken to be clean, though a few molecules may still break there, and where only another form does, whose layer wasn't calculated, the precursor has no rate. A layer is full by our own cut-off on what a further molecule gains, and a missing molecule's site is as it was before the inhibitor came. Further bonds, cross-links and reactions of a molecule's leftover ligands are left out, and only a few sorts of loss were searched. A form that has given off a by-product is assumed not to return, though on a hydroxylated oxide it might, by taking a neighbouring OH's proton.", "the_inhibitor's_fate": {"W(110)": {"note": "These leave out a possible way of decomposing, which wasn't searched.", "r²SCAN+rVV10": ["thins or decomposes", "thins or decomposes", "thins or decomposes"], "rev-vdW-DF2": ["thins or decomposes", "thins or decomposes", "thins or decomposes"], "optB88-vdW": ["thins or decomposes", "thins or decomposes", "thins or decomposes"]}, "Si₃N₄": {"r²SCAN+rVV10": ["reacts too slowly to stay", "reacts too slowly to stay", "reacts too slowly to stay"], "rev-vdW-DF2": ["reacts too slowly to stay", "reacts too slowly to stay", "reacts too slowly to stay"], "optB88-vdW": ["reacts too slowly to stay", "reacts too slowly to stay", "reacts too slowly to stay"], "HSE06-D3(BJ)": ["reacts too slowly to stay", "reacts too slowly to stay", "reacts too slowly to stay"], "ωB97M-V": ["reacts too slowly to stay", "reacts too slowly to stay", "reacts too slowly to stay"]}}, "log10_of_the_precursor's_uptake_on_W(110)_over_that_on_Si₃N₄": {"without the inhibitor": {"r²SCAN+rVV10": [5.5, 5.7, 5.9], "rev-vdW-DF2": [7.3, 7.2, 7.1], "optB88-vdW": [3.6, 4.2, 4.6], "spread": [3.7, 3.0, 2.5]}}, "at_250_C": {"the inhibitor": "By r²SCAN+rVV10, on W(110) the inhibitor thins or decomposes, and on Si₃N₄ it reacts too slowly to stay. On W(110) heat breaks up a better-held molecule of the layer in very roughly 10^-11 s (C₅H₁₄NSi* → CH₂* + C₄H₁₂NSi*, -0.3 eV), though its fragments may rejoin. What that leaves can differ from the calculated gap. On W(110) H₂ removes a better-held molecule of the layer in very roughly 10^2 s (C₅H₁₄NSi* + H₂ → SiMe₃(NMe₂) + H*, +0.5 eV), which may only thin it, as it's crowded. What that leaves can differ from the calculated gap.", "without the inhibitor": "By r²SCAN+rVV10, on W(110) the precursor binds by 4.9 eV and stays, and is assumed to be taken up at every collision, which is an upper limit, as any barrier on its way in is left out. On W(110) its bound state already has a bond far longer than in the gas, and so is partly reacted. On Si₃N₄ the precursor is taken up by reacting (N–H* + Mo(NMe₂)₄ → N–Mo(NMe₂)₃* + HNMe₂), at about 10^-2 s⁻¹. Its calculated uptake is at least tenfold faster on W(110) by all 3 methods."}}, "run_times": {"about": "Measured hours of all the calculations that this pair draws on, most of which other records share. A card is a GPU.", "programs": ["dft", "dft", "PET-MAD-S 1.6.0", "simple-dftd3 1.7"], "r²SCAN+rVV10": {"core_hours": 1736.34}, "rev-vdW-DF2": {"core_hours": 178.61}, "optB88-vdW": {"core_hours": 156.48}, "HSE06-D3(BJ)": {"core_hours": 1.16, "card_hours": 0.09}, "ωB97M-V": {"core_hours": 5.52, "card_hours": 0.21}, "searches, and other runs": {"core_hours": 368.04, "card_hours": 0.18}}}